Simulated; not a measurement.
{"formula": "RbGeBr2F", "space_group": "P2_1/m", "property": "band gap", "method": {"name": "HSE06, without phonons or spin–orbit coupling, but for the values that name the coupling", "program": "dft"}, "notes": ["HSE06's band edges were sought on its k-mesh, at points where the ground state's bands lie at or near their edges, and where its own levels pointed to a narrower gap. So a place that symmetry doesn't fix is usually taken from those bands, and is only rough.", "Coordinates of k are in the reciprocal axes of the conventional cell."], "structure": {"cell": {"a": 5.444, "b": 8.041, "c": 8.003, "beta": 109.45}, "sites": [["Rb", "2e", 0.1575, 0.25, 0.3136], ["Ge", "2e", 0.5023, 0.25, 0.9335], ["Br", "4f", 0.3509, 0.0166, 0.7056], ["F", "2e", 0.1998, 0.25, 0.9793]], "relaxed_in": "r²SCAN+rVV10", "starting_structure": "a calculated one, made by putting other elements into a structure from the Materials Project or the Crystallography Open Database and relaxing it with the learned potential PET-OMat"}, "values": {"band_gap_eV": 4.41, "gap_type": "indirect", "valence_top_at": "near k = (0.5, 0.25, 0)", "conduction_bottom_at": "zone-boundary point k = (0, 0, 0.5)", "least_direct_gap_eV": 4.49, "least_direct_gap_at": "zone-boundary point k = (0, 0, 0.5)", "band_gap_with_spin_orbit_eV": 4.39}, "ground_state": {"method": "r²SCAN+rVV10", "program": "dft", "energy_above_hull_meV_per_atom": 80, "band_gap_eV": 3.85, "magnetic_order": "none"}, "notes_on_the_results": {"notes": ["The gap with spin–orbit coupling is HSE06's, less the 0.02 eV that the coupling takes from the gap in r²SCAN on this structure."], "on_the_method": {"known_error": "In our tests on ten ionic halides to which it gave 4 to 6 eV, HSE06 was 1.1 to 2.6 eV narrower than the measured band gap."}}, "run_times": {"this_property": ["HSE06 single point with band energies (10 atoms, 20 k-points, bands at 7 k-points): 21 s on 16 vCPUs (Intel Xeon).", "r²SCAN single point, 2 runs (10 atoms): 7 s (24 k-points) and 16 s (120 k-points) on 4 vCPUs (Intel Xeon).", "r²SCAN single point with band energies (10 atoms, 24 k-points, bands at 77 k-points): 8 s on 16 vCPUs (Intel Xeon).", "r²SCAN single point with band energies, 2 runs (10 atoms, 24 k-points): 8 s (bands at 10 k-points) and 11 s (bands at 25 k-points) on 4 vCPUs (Intel Xeon).", "r²SCAN+SOC single point with band energies (10 atoms, 24 k-points, with a search for the band edges over many further k-points): 13 s on 16 vCPUs (Intel Xeon).", "Together these used 14 vCPU-minutes.", "Of these, the runs added for a study of the band edges with spin–orbit coupling (methods run: r²SCAN, r²SCAN+SOC) used 8.4 vCPU-minutes.", "A calculation may also rest on runs that weren't added for it."]}}